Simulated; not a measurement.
{"formula": "RbAg3Br6", "space_group": "P1", "property": "relaxed structure and formation energy", "method": {"name": "r²SCAN+rVV10", "program": "dft"}, "notes": ["The hull is built from a list of measured and predicted phases of these elements, in the same method. Most of those were relaxed by a learned potential and then loosely by DFT, which in a few left the potential's cell as it was.", "In our tests the cohesive energies of 22 transition metals missed by 0.4 eV per atom on average, and a compound carries its elements' errors in proportion.", "A label such as Ag1 counts that element's sites, in the structure's order.", "The formation energy is relative to bcc Rb, fcc Ag and solid Br₂.", "Our list of phases has no other structure of this formula, so none was compared."], "caution": "Some of these results are doubtful; see the notes after them.", "values": {"formation_energy_eV_per_atom": -0.66, "energy_above_hull_meV_per_atom": 47, "cohesive_energy_eV_per_atom": 2.58, "band_gap_eV": 0.0, "states_at_fermi_level_per_eV_per_atom": 0.14, "unenhanced_sommerfeld_coefficient_mJ_per_K2_per_mol_of_atoms": 0.34, "density_g_per_cm3": 5.04, "volume_Å3_per_atom": 29.28, "magnetic_order": "none", "dimensions_of_bonding": 3, "is_polar": true, "nearest_neighbours_Å": {"Ag–Br": 2.56, "Rb–Br": 3.3}, "neighbours": {"Rb": "10 Br at 3.30 to 4.24 Å [2 more Br at 4.50 to 4.52 Å]", "Ag1": "6 Br at 2.57 to 2.99 Å [AgBr₆ octahedron, uneven bonds, angles 82 to 101°]", "Ag2": "5 Br (4 at 2.65 to 2.90 and 1 at 3.29 Å) [1 more Br at 3.94 Å]", "Ag3": "6 Br (4 at 2.56 to 2.62 and 2 at 3.03 Å) [AgBr₆ octahedron, uneven bonds, angles 81 to 101°]", "Br1": "2 Ag at 2.62 and 2.68 Å (150° apart) and 2 Rb at 3.49 and 3.83 Å", "Br2": "3 Ag (1 at 2.56, 1 at 2.90 and 1 at 2.95 Å) and 2 Rb at 3.30 and 3.91 Å", "Br3": "3 Ag (1 at 2.57, 1 at 2.74 and 1 at 3.03 Å) and 2 Rb at 3.50 and 4.24 Å", "Br4": "3 Ag (1 at 2.62, 1 at 2.74 and 1 at 3.03 Å) and 2 Rb at 3.42 and 3.82 Å", "Br5": "3 Ag (1 at 2.58, 1 at 2.62 and 1 at 3.29 Å, the nearest two 163° apart) and 1 Rb at 3.40 Å", "Br6": "3 Ag (1 at 2.59, 1 at 2.65 and 1 at 2.99 Å, the nearest two 103° apart) and 1 Rb at 3.70 Å"}, "shortest_distances_of_other_pairs_Å": {"Ag–Ag": 3.67}, "lowest_mixture_of_other_formulas": [{"formula": "RbAgBr3", "space_group": "P4mm", "share_of_atoms": 0.5, "formation_energy_eV_per_atom": -1.043, "structure_is_from": "the Materials Project"}, {"formula": "Ag3Br4", "space_group": "C2/m", "share_of_atoms": 0.467, "formation_energy_eV_per_atom": -0.397, "structure_is_by_analogy": true}, {"formula": "Br2", "share_of_atoms": 0.033}], "energy_above_that_mixture_meV_per_atom": 47}, "structure": {"cell": {"a": 7.225, "b": 7.201, "c": 7.291, "alpha": 62.05, "beta": 64.69, "gamma": 66.12}, "sites": [["Rb", "1a", 0, 0, 0], ["Ag", "1a", 0.2987, 0.1968, 0.2591], ["Ag", "1a", 0.425, 0.445, 0.6654], ["Ag", "1a", 0.7915, 0.7043, 0.7377], ["Br", "1a", -0.0412, 1.0351, 0.4777], ["Br", "1a", 0.0245, 0.5381, 0.9878], ["Br", "1a", 0.1584, 0.4138, 0.5096], ["Br", "1a", 0.4804, 0.0258, 0.9572], ["Br", "1a", 0.5748, 0.4317, 0.0392], ["Br", "1a", 0.5762, 0.7898, 0.4884]], "relaxed_in": "r²SCAN+rVV10", "before_relaxation": {"source": "a calculated one from the Alexandria database", "space_group": "P1", "cell": {"a": 7.475, "b": 7.492, "c": 7.511, "alpha": 64.42, "beta": 66.22, "gamma": 74.3}, "sites": [["Rb", "1a", 0, 0, 0], ["Ag", "1a", 0.3435, 0.1929, 0.2534], ["Ag", "1a", 0.4567, 0.4157, 0.6979], ["Ag", "1a", 0.8761, 0.6524, 0.7211], ["Br", "1a", 0.0319, 0.9966, 0.4627], ["Br", "1a", 0.0896, 0.5419, 0.9543], ["Br", "1a", 0.2246, 0.3666, 0.5148], ["Br", "1a", 0.4899, 0.0332, 0.972], ["Br", "1a", 0.6384, 0.4052, 0.0595], ["Br", "1a", 0.661, 0.7236, 0.4976]]}}, "notes_on_the_results": {"notes": ["DFT reaches this structure both by itself and after a learned potential has taken the relaxation's first steps. No distortion of lower symmetry was looked for, except any that an order of spins or orbitals brings, so the crystal may be unstable against one.", "The states at the Fermi level are averaged over about 0.1 eV. Its bands overlap so little that this average may be what gives it most of them, so they and the Sommerfeld coefficient are only rough.", "The crystal's relaxation moved far from the starting structure.", "Through its 6 Br, Ag1 shares a face with 1 Ag, and corners with 8 Ag (Ag–Br–Ag 113 to 163°). Through its 5 Br, Ag2 shares a face with 1 Ag, edges with 2 Ag, and corners with 3 Ag (Ag–Br–Ag 112 to 121°). Through its 6 Br, Ag3 shares edges with 2 Ag, and corners with 7 Ag (Ag–Br–Ag 112 to 163°). That count leaves out Rb.", "No lower state came from starting with parallel or opposed spins.", "It has no gap, as the valence and conduction bands overlap, by at least 0.12 eV.", "Its bands, in r²SCAN+rVV10, touch or overlap only slightly, and that functional can close a real gap."], "on_the_method": {"known_error": "On compounds with a large volume per atom in our tests, it missed measured formation enthalpies by 0.06 eV per atom and volumes by 1.7% on average. Its competing phases and elements may have used any of our builds. Put on one zero, their energies agreed within 0.13 meV per atom in nine of ten, but about one magnetic run in fifty ended in another state."}}, "run_times": {"relaxation_and_ground_state": ["The learned potential PET-MAD, first guess at the structure, which DFT may not use (10 atoms): 18 s on 4 vCPUs (Intel Xeon).", "r²SCAN+rVV10 single point, 10 runs: from 12 s (10 atoms, 36 k-points, spin-polarised) to 47 s (10 atoms, 7×7×7 k-mesh) on 16 vCPUs (Intel Xeon), summing to 3.7 min.", "r²SCAN+rVV10 single point, 2 runs (10 atoms): 23 s (4×4×4 k-mesh, light settings) and 47 s (3×3×3 k-mesh, spin-polarised) on 4 vCPUs (Intel Xeon).", "r²SCAN+rVV10 relaxation, 4 runs (10 atoms): from 6 s (36 k-points, 2 steps) to 46 s (5×5×5 k-mesh, 9 steps) on 16 vCPUs, summing to 85 s.", "r²SCAN+rVV10 single point with band energies, 3 runs (10 atoms, 180 k-points): from 22 s (bands at 37 k-points) to 28 s (bands at 421 k-points) on 16 vCPUs, summing to 73 s.", "Together these used 1.8 vCPU-hours."]}}